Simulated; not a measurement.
{"fragment": "Ir(acac)3", "formula": "IrC15H21O6", "covered_by": "C2H5*, 5 in the cell, or 3.1 a nm²", "abbreviations": {"acac": "acetylacetonate, C5H7O2"}, "face": "Ir(111)", "about": "Part of a network of reactions for the thermal atomic layer deposition of Ir on itself. The slab was cut from the crystal at rev-vdW-DF2's lattice (a = 3.859 Å), and is 11.1 Å thick, with its lowest 67% of atoms held. In rev-vdW-DF2's tests of this slab with Cl, CO and an adatom, a finer k-mesh than the energies' moved an energy of adsorption by up to 0.02 eV (1.0%), a wider cell (where the site was the same) by 0.05 eV (2.3%), and more held layers by 0.06 eV (2.9%), where the percentages are of those energies' mean size.", "method": "Plane-wave PAW DFT in our DFT code. rev-vdW-DF2 made the structures and vibrations, from starts that learned potentials proposed, and r²SCAN+rVV10, optB88-vdW and RPBE are single points on those structures. optB88-vdW is close kin to rev-vdW-DF2, so their agreement shows little. RPBE has no dispersion, so it binds large fragments too weakly, to the slab and to each other. A star marks what is adsorbed. Energies are electronic, with no zero-point energy unless they say so. PET-MAD ran with D3 dispersion. The slab is Ir150, with its lowest 100 atoms held, in a cell of 1.61 nm² by 35 Å, with a dipole correction. Its k-mesh is 2×2 shifted for structures and 3×3 shifted for energies, which are extrapolated from a Gaussian smearing of 0.2 eV. Each energy had a search for lower electronic states. rev-vdW-DF2's also tested for a magnet, and the other methods have spin only where it found one. In a bond or a structure the slab's atoms are marked (s) and the layer's (l), and z is from the slab's highest atom under the layer alone. Atoms count as bonded within 1.22 times the sum of their covalent radii plus 0.1 Å, and hollows of different stacking aren't told apart. Wavenumbers are with the slab held still, so by the reduced mass the stretch of a bond to one of its atoms is too low, by up to about half where that atom is much the lighter. The layer is held still too, so the stretch of a heavy atom's bond to one of its light atoms can be several times too low. The layer's copies are spectators, and whatever the equation names is added to them. Every structure has that same count, which stay whole on the slab but are arranged anew, and its energy is taken against the layer alone, as its own search arranged it, which needn't be the lowest way. What is added can squeeze the spectators into the rest of a small cell, which can cost more than on a wide face at this coverage. Only a metal atom that is added, bare or in a complex, may bond to spectators, and not if one of its ligands is their like. Any other bond to one counts as another species, and so as another step. Whether such a layer would form, or last at a process's temperature, isn't tested here.", "the_layer_alone_in_rev-vdW-DF2": {"copies_by_their_bonds": {"C to 1 Ir": 5}}, "known_errors": ["Against 9 binding energies of H, O and small molecules on Ru, Rh and Ir, derived from measurements, the mean absolute error was 0.33 eV (29% of the mean size) in rev-vdW-DF2, 0.49 (43%) in r²SCAN+rVV10, 0.33 (29%) in optB88-vdW and 0.29 (25%) in RPBE. In rev-vdW-DF2, all of them were too strong. RPBE's error is mostly that of NH₃ and two alkanes, which it binds too weakly or not at all. In rev-vdW-DF2, 7 differences between them of over 0.2 eV (0.61 on average) were 25% off, and 100% had the right sign. So rev-vdW-DF2 missed our pass mark (0.2 eV and 25%, with differences under 50% off and 85% right in sign). Trends between faces are barely tested. No measured case had a halogen, a precursor or a large ligand, or was on Mo or a compound.", "In all 26 whole reactions that were checked against tabulated enthalpies (of metal halides, carbonyls and RuO₄), all four methods put the way from the gaseous precursor to the film too far uphill, by a mean 1.6 to 1.9 eV a molecule (47% to 57% of the mean size). Their spread doesn't show this error, and how it's shared among the steps is unknown.", "That check is of clean faces. Among spectators only two values were checked, water's binding among O on Ru and CO's barrier to burning among O on Rh (with 0.44 of a layer, against the measured 0.5), and the mean absolute error was 0.18 eV (20% of the mean size) in rev-vdW-DF2, 0.33 (37%) in r²SCAN+rVV10, 0.18 (21%) in optB88-vdW and 0.27 (30%) in RPBE. These are too few for a pass.", "A lower arrangement may exist. A fragment that is no step's reactant has seldom had such a start.", "Of 161 random states and tops on covered faces, a search twice as long from another seed found one lower by over 0.1 eV for 29 (18%), by 1.12 eV at most, and only a higher one for 25. It found one for 1 of the 2 that had none.", "In 14 random cases with no spin in the narrower cells, VASP's r²SCAN+rVV10 gave the saddles' heights over their two ends within 0.008 eV of this program's on average (1.0% of their mean size), and 0.04 eV at worst."], "search": "The learned potential PET-MAD relaxed 56 starts, and then 48 changes to the lowest. The starts brought the free molecule down onto the layer or into a hole in it, or took its poses from the clean face, so a lower form may lie behind a barrier. One more had DFT's state on the clean face, held while the spectators settled. Another learned potential relaxed the lowest again. DFT relaxed 6 of the proposed structures.", "reaction": "Ir(acac)3(g) → Ir(acac)3*", "its_energy_eV": {"covered": {"rev-vdW-DF2": -1.31, "r²SCAN+rVV10": -2.06, "optB88-vdW": -1.55, "RPBE": 3.05, "range": "5.11 eV, 256% of their mean size (0.75 eV without RPBE)", "signs": "differ, but only by RPBE's"}, "clean": {"rev-vdW-DF2": -2.22, "r²SCAN+rVV10": -3.06, "optB88-vdW": -2.22, "RPBE": 1.53}}, "rise_from_the_clean_face_eV": {"rev-vdW-DF2": 0.91, "r²SCAN+rVV10": 1.0, "optB88-vdW": 0.67, "RPBE": 1.53, "range": "0.86 eV, 84% of their mean size (0.33 eV without RPBE)", "signs": "agree"}, "in_rev-vdW-DF2": {"bonded": "C to 1 Ir (×3); O to 1 Ir (×2)", "bonded_on_the_clean_face": "C to 1 Ir (×4); O to 1 Ir (×2)", "bonds_to_the_slab_Å": {"C34–Ir(s)": [2.16], "O35–Ir(s)": [2.15], "C36–Ir(s)": [2.17], "C38–Ir(s)": [2.14], "O43–Ir(s)": [2.32]}, "own_bonds_Å": {"C2–C6": 1.5, "Ir1–O7": 2.02, "C6–O7": 1.29, "C6–C8": 1.4, "C8–C10": 1.4, "C10–C11": 1.49, "Ir1–O15": 2.03, "C10–O15": 1.3, "C16–C20": 1.5, "Ir1–O21": 2.01, "C20–O21": 1.28, "C20–C22": 1.4, "C22–C24": 1.4, "C24–C25": 1.51, "Ir1–O29": 2.02, "C24–O29": 1.29, "C30–C34": 1.52, "Ir1–O35": 2.08, "C34–O35": 1.44, "C34–C36": 1.49, "C36–C38": 1.45, "C38–C39": 1.51, "Ir1–O43": 2.05, "C38–O43": 1.4}, "bader_charge_e": -0.48, "bader_charges_e": {"Ir1": 1.54, "C2": 0.02, "C6": 0.72, "O7": -1.05, "C8": -0.04, "C10": 0.7, "C11": 0.0, "O15": -1.05, "C16": 0.02, "C20": 0.73, "O21": -1.05, "C22": -0.05, "C24": 0.72, "C25": 0.02, "O29": -1.07, "C30": 0.03, "C34": 0.37, "O35": -0.94, "C36": -0.07, "C38": 0.43, "C39": 0.03, "O43": -0.96}, "work_function_eV": {"the_layer_alone": 4.84, "with_it": 3.7}, "wavenumbers_cm-1": "36 45 54 57 62 66 83 87 88 94 100 127 144 167 170 175 185 206 208 222 225 235 242 250 257 268 274 282 288 299 304 321 329 348 403 406 434 443 459 464 472 501 508 530 536 565 600 623 634 638 648 685 687 694 768 768 780 796 894 911 913 927 943 945 977 990 998 1001 1002 1005 1010 1012 1013 1015 1018 1022 1106 1162 1186 1188 1209 1262 1265 1311 1336 1341 1345 1347 1349 1358 1367 1386 1390 1401 1406 1408 1409 1416 1419 1422 1425 1426 1429 1454 1500 1515 1517 1531 2769 2883 2936 2941 2944 2950 2952 2972 2995 3001 3006 3006 3009 3023 3028 3047 3050 3050 3054 3097 3108", "to_the_nearest_spectators_Å": ["H14–H(l) 2.10", "H40–H(l) 2.12", "H32–H(l) 2.19"], "structure_Å": "Ir1 0.00 0.00 3.41; C2 -0.70 3.43 5.88; H3 0.20 3.25 6.47; H4 -0.57 4.36 5.31; H5 -1.57 3.57 6.54; C6 -0.93 2.29 4.92; O7 0.10 1.55 4.70; C8 -2.21 2.09 4.37; H9 -3.01 2.68 4.81; C10 -2.59 1.19 3.38; C11 -4.04 0.88 3.20; H12 -4.34 0.94 2.14; H13 -4.68 1.53 3.80; H14 -4.19 -0.17 3.51; O15 -1.79 0.51 2.60; C16 -1.98 -2.08 6.60; H17 -2.84 -1.38 6.61; H18 -1.67 -2.30 7.62; H19 -2.33 -3.01 6.13; C20 -0.86 -1.49 5.78; O21 -1.25 -0.89 4.72; C22 0.47 -1.65 6.21; H23 0.62 -2.17 7.15; C24 1.62 -1.22 5.54; C25 2.98 -1.49 6.11; H26 3.57 -2.09 5.40; H27 3.52 -0.54 6.25; H28 2.93 -2.01 7.07; O29 1.66 -0.60 4.41; C30 3.44 1.13 2.92; H31 4.42 0.63 2.98; H32 3.61 2.17 2.60; H33 2.98 1.14 3.92; C34 2.55 0.40 1.93; O35 1.19 0.89 1.96; C36 2.56 -1.08 1.98; H37 3.50 -1.51 2.35; C38 1.43 -2.00 2.02; C39 1.64 -3.32 2.73; H40 1.00 -4.12 2.32; H41 1.37 -3.20 3.80; H42 2.69 -3.66 2.65; O43 0.09 -1.59 2.13; Ir(s) 3.34 0.69 -0.05; Ir(s) 0.64 0.76 -0.11; Ir(s) 2.05 -1.76 -0.02; Ir(s) -0.69 -1.65 -0.06; H(l) -5.25 -1.65 2.47; H(l) -1.09 -3.79 2.43; H(l) 1.88 3.47 2.31"}, "run_times": ["a search for a fragment's layers with the learned potential PET-MAD (262 atoms): 10,130 s on 16 vCPUs (Intel Xeon).", "anneals by molecular dynamics, and relaxations with a learned potential, and not DFT (185 atoms): 77 s on one shared H100.", "relaxations with a learned potential, and not DFT, 2 runs (185 to 228 atoms): 1 to 3 s each on one shared H100.", "rev-vdW-DF2 relaxation of a slab in our DFT code, 4 runs (185 atoms): 220 to 486 s each on 16 vCPUs (AMD EPYC, Intel Xeon).", "a run of our DFT code that needed more memory, 2 runs (185 atoms): 245 to 381 s each on 16 vCPUs (AMD EPYC, Intel Xeon).", "rev-vdW-DF2 single point on a slab in our DFT code, with a search for lower electronic states, 2 runs (185 to 228 atoms): 1,090 to 1,598 s each on 32 vCPUs (AMD EPYC, Intel Xeon).", "a search for a fragment's poses with the learned potential PET-MAD (193 atoms): 1,381 s on 16 vCPUs (AMD EPYC).", "a search for a fragment's poses among spectators with the learned potential PET-MAD (228 atoms): 2,877 s on 16 vCPUs (Intel Xeon).", "a search for spectators' places around a held fragment with the learned potential PET-MAD (228 atoms): 464 s on 16 vCPUs (Intel Xeon).", "rev-vdW-DF2 relaxation of a slab in our DFT code, 6 runs (228 atoms): 493 to 1,424 s each on 32 vCPUs (AMD EPYC, Intel Xeon).", "a run of our DFT code that needed more memory (185 atoms): 1,409 s on 32 vCPUs (Intel Xeon).", "rev-vdW-DF2 single point on a slab in our DFT code, with a search for lower electronic states (185 atoms): 744 s on 60 vCPUs (AMD EPYC).", "r²SCAN+rVV10 single point on a slab in our DFT code, with a search for lower electronic states (185 atoms): 1,428 s on 16 vCPUs (AMD EPYC).", "optB88-vdW single point on a slab in our DFT code, with a search for lower electronic states (185 atoms): 340 s on 16 vCPUs (AMD EPYC).", "RPBE single point on a slab in our DFT code, with a search for lower electronic states (185 atoms): 346 s on 16 vCPUs (Intel Xeon).", "rev-vdW-DF2 single point on a slab in our DFT code, with a search for lower electronic states (185 atoms): 249 s on 16 vCPUs (Intel Xeon).", "rev-vdW-DF2 force constants of an adsorbate by finite differences in our DFT code, 8 runs (228 atoms): 1,942 to 4,984 s each on 16 vCPUs (AMD EPYC, Intel Xeon).", "r²SCAN+rVV10 single point on a slab in our DFT code, with a search for lower electronic states (228 atoms): 448 s on 32 vCPUs (AMD EPYC).", "optB88-vdW single point on a slab in our DFT code, with a search for lower electronic states (228 atoms): 223 s on 32 vCPUs (AMD EPYC).", "RPBE single point on a slab in our DFT code, with a search for lower electronic states (228 atoms): 125 s on 32 vCPUs (AMD EPYC)."]}